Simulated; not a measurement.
{"formula": "RbAuThTe3", "space_group": "Cmcm", "property": "Mössbauer parameters", "of": {"nucleus": "197Au"}, "method": {"name": "r²SCAN+rVV10", "program": "dft", "known_error": "Those of linear gold(I) were 11 to 38% too small, and those of square-planar gold(III) up to 1.9 mm/s off, most of all where the measured one is near zero."}, "notes": ["Spin–orbit coupling is left out, which can move the gradients at and beside Au, Th and Te. In our tests it moved some heavy elements' by next to nothing, and Bi's in Bi₂Se₃ by over half.", "The remaining notes are on the crystal's structure and ground state.", "The gap in r²SCAN+rVV10 is typically 20 to 30% too narrow, by our tests."], "structure": {"cell": {"a": 4.467, "b": 15.977, "c": 11.553}, "sites": [["Rb", "4c", 0, 0.2473, 0.25], ["Au", "4c", 0, 0.5341, 0.25], ["Th", "4a", 0, 0, 0], ["Te", "4c", 0, 0.9263, 0.25], ["Te", "8f", 0, 0.3667, 0.5536]], "relaxed_in": "r²SCAN+rVV10", "starting_structure": "a calculated one from the Open Quantum Materials Database"}, "values": {"sites": {"Au": {"isomer_shift_mm_per_s": null, "quadrupole_splitting_mm_per_s": -0.45, "Vzz_1e21_V_per_m2": -4.25, "asymmetry": 0.17, "Vzz_axis": "along c"}}}, "ground_state": {"method": "r²SCAN+rVV10", "program": "dft", "energy_above_hull_meV_per_atom": 0, "magnetic_order": "none"}, "notes_on_the_results": {"notes": ["The parameters are for atoms at rest. Velocities are for the γ ray of 77.3 keV. The splitting has the sign of eQVzz, for the ground level's tabulated quadrupole moment Q of +547 mb (Stone, IAEA, INDC(NDS)-0833, 2021).", "At Au the isomer shift comes out as −0.50 mm/s.", "By Löwdin's projections in the DFT code, Au's d orbitals hold 9.75 electrons, and dxy + dx²−y² − (dxz + dyz)/2 − dz² is +0.04, with z along the axis of Vzz. These counts move charge from anions to cations, so they compare only between sites with like neighbours, and to about 0.03 electron. A positive imbalance makes Vzz more positive, but uneven p orbitals, which aren't counted, often outweigh it.", "The isomer shift is against a source in Pt, from the density at the nucleus by a straight line that is fitted to the measured shifts of 12 sites. It misses those by nearly a fifth of their range, so the shift isn't given as a value."]}, "run_times": {"this_property": ["r²SCAN+rVV10 single point with electric field gradients (12 atoms, 120 k-points): 38 s on 4 vCPUs (Intel Xeon).", "r²SCAN+rVV10 single point (12 atoms, 120 k-points): 42 s on 4 vCPUs (Intel Xeon).", "Together these used 5.3 vCPU-minutes."]}}